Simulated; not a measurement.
{"material": "Nb₃Au₂ on CdTe(001)", "family": "metallic compounds on III–V and II–VI semiconductors", "design": {"semiconductor": "CdTe", "face": "(001)", "contact": "Nb3Au2"}, "name": "Nb₃Au₂ on CdTe(001)", "semiconductor": "CdTe", "semiconductor_face": "(001)", "contact": "Nb3Au2", "contact_structure": "relaxed from COD 1510447", "contact_space_group": "I4/mmm", "spin": "none, so any magnetic order is left out", "terminating_element": null, "segregated_element": null, "method": "Periodic cells of alternating semiconductor and contact, each with two interfaces and its own orientation of the contact, which takes the strain. The learned potential PET-MAD chose each cell's endings and arrangement. Our DFT code then relaxed all but the semiconductor's middle in r²SCAN (PAW, 480 eV). A barrier joins r²SCAN's Fermi level to the bulk's HSE06 band edges through the electrostatic potential in that middle, with spin–orbit coupling in the valence edge. It and the interface energy are means of the cell's two interfaces. The interface energy is against the bulk semiconductor and the strained contact, whose strain energy is the learned potential's, at the chemical potentials given, which are in the middle of any range that is left free, and against the pure element for any added atoms. That with no reservoir has each cell at the potentials that favour it least, of those that the two crystals allow. A relaxation has settled once its forces are under 0.12 eV/Å and the next step promises under 0.03 eV, or once they are under 0.35 eV/Å and two steps have gained under 0.03 eV.", "check_against_measurements": {"summary": "This method failed its comparison with measurements on such contacts. Against 47 published barriers of cleanly laid contacts on III–V crystals, nearly all pure metals and two on an antimony-covered face, it was 0.30 eV off (root mean square), and 0.19 eV too low on average. The difference between two contacts on one crystal was 0.22 eV off, which is worse than the 0.17 eV of predicting none, though the difference between two semiconductors under one metal did beat that. These compounds, the ordered alloys and interface energies are unchecked. So these values are this method's, and aren't known to be a real contact's.", "properties": {}}, "notes": ["with one cell, the barrier is that of the arrangement found, and another search could give a different one", "every interface is clean and at 0 K; the search lets the outer 3 to 4 Å of each crystal mix, which for a reactive metal can take up most or all of the contact, as that may be only 11 Å thick", "the search is short and can miss the lowest arrangement, and the barriers have no image lowering or band bending", "the k-mesh is shifted to leave out the zone's centre, so states at a band's very edge aren't sampled; a negative barrier means that the Fermi level lies in the band, and its size is rough", "VASP supplied the band edges' small steps from the k-mesh to the true extrema, and the spin–orbit shift", "the comparison with measurements above has no II–VI crystal; in a separate one, electron barriers on ZnS, ZnTe and CdTe were nearly 0.4 eV too low"], "caution": "Some of these results are doubtful; see the notes after them.", "electron_barrier_eV": -0.01, "hole_barrier_eV": 1.26, "hse06_band_gap_eV": 1.24, "interface_energy_J_per_m2": 0.97, "interface_energy_with_no_reservoir_J_per_m2": 1.18, "values_are": "means over the cells", "cells_without_a_result": 0, "barrier_standard_error_eV": 0.14, "barrier_standard_error_is": "from the 0.14 eV by which such a contact's cells usually scatter", "chemical_potentials_against_the_elements_eV": {"Cd": -0.57, "Te": -0.57, "Nb": -0.16, "Au": -0.24}, "cells": [{"contact_face": "(001)", "contact_strains_percent": [-3.6, -3.6], "area_angstrom2": 43.0, "formula": "Au16Cd14Nb24Te16", "electron_barrier_eV": -0.01, "hole_barrier_eV": 1.26, "interface_energy_J_per_m2": 0.97, "k_mesh": [4, 4, 1], "largest_force_eV_per_angstrom": 0.053, "relaxation_settled": true, "thickest_mixed_layer_angstrom": 0.0, "contact_atoms": 40, "contact_atoms_over_3.6_angstrom_from_the_semiconductors": 28, "structure_from_the_learned_potential": {"lattice_angstrom": [[4.639, 4.639, 0.0], [-4.639, 4.639, 0.0], [-2.476, 0.136, 41.346]], "species": ["Nb", "Nb", "Nb", "Nb", "Nb", "Nb", "Nb", "Nb", "Au", "Au", "Au", "Au", "Te", "Te", "Cd", "Cd", "Te", "Te", "Cd", "Cd", "Te", "Te", "Cd", "Cd", "Te", "Te", "Cd", "Cd", "Te", "Te", "Cd", "Cd", "Te", "Te", "Cd", "Cd", "Te", "Te", "Cd", "Cd", "Te", "Te", "Au", "Au", "Au", "Au", "Nb", "Nb", "Nb", "Nb", "Nb", "Nb", "Nb", "Nb", "Nb", "Nb", "Nb", "Nb", "Au", "Au", "Au", "Au", "Au", "Au", "Au", "Au", "Nb", "Nb", "Nb", "Nb"], "cartesian_positions_angstrom": [[0.012, 4.454, -16.662], [0.014, 9.093, -16.661], [-2.307, 6.781, -16.651], [2.332, 6.783, -16.65], [0.01, 6.753, -15.155], [0.01, 2.114, -15.155], [2.33, 4.477, -15.077], [-2.309, 4.478, -15.064], [0.006, 9.026, -13.492], [0.017, 4.387, -13.492], [2.33, 6.82, -13.392], [-2.308, 6.831, -13.39], [-2.307, 4.624, -11.509], [2.332, 4.624, -11.502], [0.011, 4.633, -9.796], [0.017, 9.273, -9.796], [0.012, 2.316, -8.201], [0.012, 6.955, -8.202], [-2.306, 2.319, -6.535], [2.334, 2.319, -6.536], [-2.32, 4.639, -4.92], [2.32, 4.639, -4.92], [4.639, 4.639, -3.28], [0.0, 4.639, -3.28], [0.0, 2.32, -1.64], [0.0, 6.959, -1.64], [2.32, 6.959, 0.0], [2.32, 2.32, 0.0], [-2.32, 4.639, 1.64], [2.32, 4.639, 1.64], [4.639, 4.639, 3.28], [0.0, 4.639, 3.28], [0.0, 2.32, 4.92], [0.0, 6.959, 4.92], [2.322, 6.957, 6.534], [2.322, 2.318, 6.535], [2.306, 4.638, 8.2], [-2.331, 4.637, 8.201], [-0.013, 9.261, 9.792], [-0.012, 4.62, 9.792], [-0.023, 6.944, 11.502], [-0.023, 2.304, 11.503], [2.211, 2.262, 13.4], [2.207, 6.902, 13.401], [-0.19, 4.588, 13.506], [4.448, 4.585, 13.506], [-0.131, 2.266, 15.082], [-0.132, 6.905, 15.086], [2.161, 4.59, 15.162], [-2.478, 4.59, 15.163], [2.18, 6.911, 16.659], [2.179, 2.272, 16.66], [4.493, 4.591, 16.67], [-0.146, 4.591, 16.67], [-2.464, 4.591, 18.257], [-0.143, 2.272, 18.268], [-0.143, 6.912, 18.269], [2.176, 4.592, 18.257], [4.496, 4.591, 19.848], [2.178, 6.91, 19.844], [2.177, 2.271, 19.843], [-0.143, 4.59, 19.849], [-2.463, 4.59, 21.506], [-0.142, 2.27, 21.509], [-0.142, 6.911, 21.508], [2.178, 4.589, 21.506], [4.497, 4.592, 23.091], [2.178, 6.911, 23.101], [2.178, 2.272, 23.102], [-0.142, 4.593, 23.087]]}, "structure_relaxed_in_r2scan": {"lattice_angstrom": [[4.639, 4.639, 0.0], [-4.639, 4.639, 0.0], [-2.466, 0.113, 41.254]], "species": ["Nb", "Nb", "Nb", "Nb", "Nb", "Nb", "Nb", "Nb", "Au", "Au", "Au", "Au", "Te", "Te", "Cd", "Cd", "Te", "Te", "Cd", "Cd", "Te", "Te", "Cd", "Cd", "Te", "Te", "Cd", "Cd", "Te", "Te", "Cd", "Cd", "Te", "Te", "Cd", "Cd", "Te", "Te", "Cd", "Cd", "Te", "Te", "Au", "Au", "Au", "Au", "Nb", "Nb", "Nb", "Nb", "Nb", "Nb", "Nb", "Nb", "Nb", "Nb", "Nb", "Nb", "Au", "Au", "Au", "Au", "Au", "Au", "Au", "Au", "Nb", "Nb", "Nb", "Nb"], "cartesian_positions_angstrom": [[0.011, 4.471, -16.644], [0.011, 9.11, -16.644], [-2.309, 6.796, -16.64], [2.33, 6.796, -16.639], [0.011, 6.771, -15.164], [0.011, 2.132, -15.164], [2.33, 4.488, -15.12], [-2.309, 4.488, -15.117], [0.01, 9.068, -13.462], [0.012, 4.428, -13.462], [2.332, 6.819, -13.405], [-2.308, 6.82, -13.405], [-2.312, 4.567, -11.544], [2.327, 4.567, -11.543], [0.007, 4.634, -9.831], [0.009, 9.273, -9.83], [0.003, 2.312, -8.199], [0.004, 6.951, -8.199], [-2.316, 2.319, -6.558], [2.323, 2.319, -6.558], [-2.32, 4.639, -4.92], [2.32, 4.639, -4.92], [4.639, 4.639, -3.28], [0.0, 4.639, -3.28], [0.0, 2.32, -1.64], [0.0, 6.959, -1.64], [2.32, 6.959, 0.0], [2.32, 2.32, 0.0], [-2.32, 4.639, 1.64], [2.32, 4.639, 1.64], [4.639, 4.639, 3.28], [0.0, 4.639, 3.28], [0.0, 2.32, 4.92], [0.0, 6.959, 4.92], [2.319, 6.963, 6.565], [2.319, 2.324, 6.565], [2.314, 4.644, 8.212], [-2.324, 4.644, 8.212], [-0.003, 9.264, 9.848], [-0.003, 4.625, 9.848], [-0.057, 6.953, 11.566], [-0.057, 2.313, 11.566], [2.202, 2.253, 13.438], [2.202, 6.892, 13.438], [-0.172, 4.595, 13.479], [4.467, 4.594, 13.479], [-0.126, 2.269, 15.143], [-0.126, 6.907, 15.144], [2.168, 4.582, 15.188], [-2.471, 4.582, 15.188], [2.185, 6.906, 16.657], [2.185, 2.267, 16.657], [4.5, 4.588, 16.673], [-0.139, 4.588, 16.673], [-2.453, 4.591, 18.195], [-0.136, 2.268, 18.193], [-0.136, 6.907, 18.193], [2.186, 4.591, 18.195], [4.506, 4.584, 19.808], [2.182, 6.912, 19.792], [2.181, 2.272, 19.792], [-0.133, 4.584, 19.808], [-2.453, 4.592, 21.48], [-0.138, 2.265, 21.469], [-0.138, 6.904, 21.469], [2.186, 4.592, 21.48], [4.504, 4.588, 23.08], [2.184, 6.912, 23.082], [2.184, 2.272, 23.082], [-0.135, 4.589, 23.08]]}}], "notes_on_the_results": {"notes": ["in cell 1 the two interfaces together are rich in the semiconductor's anions, as the search could choose among a face's endings and add atoms; a real contact with fewer to draw on could have another barrier", "at electron barriers under 0.12 eV the Fermi level is inside r²SCAN's own conduction band, whose electrons may hold the barrier up", "the search could add or remove atoms at the chemical potentials given, as if from a reservoir, and the interface energy includes what that gained; had the two crystals been their only source, with pure elements left over, the same cells would give 1.18 J/m², or less if those elements reacted in turn", "the calculated gap is 0.2 to 0.4 eV narrower than the measured one"]}, "run_times": ["structure search with the learned potential PET-MAD (70 atoms): 519 s on 16 vCPUs (AMD EPYC).", "r²SCAN relaxation in our DFT code (70 atoms): 86 s on 16 vCPUs (AMD EPYC).", "r²SCAN single point in our DFT code (70 atoms): 160 s on 16 vCPUs (AMD EPYC)."]}